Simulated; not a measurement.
{"formula": "TlV3O6(SeO3)2", "space_group": "P6_3", "property": "dielectric response", "method": {"name": "r²SCAN perturbation theory, at 0 K", "program": "dft", "known_error": "In our tests against measurements, in r²SCAN, electronic permittivities under 5, in transition metals' compounds, were typically 10% off (4 crystals), and static ones under 20 were 4% off (85, mostly measured at room temperature)."}, "notes": ["The indices and the reflectance, at normal incidence, hold well below the gap and above the vibrations, and the polarisability is by Clausius and Mossotti's relation. A single permittivity is a mean over directions, and the single index and the reflectance follow from the mean electronic permittivity. The principal indices are listed lowest first, and the birefringence is their spread.", "Tensors have x along a and y in the plane of a and b, and a Born tensor is that of the atom at its site's listed position, with a row for each direction of the field. An element's sites are numbered in the structure's order.", "The listed frequencies are harmonic, at Γ and transverse, with each degenerate set given once. Stability away from Γ wasn't calculated.", "The static permittivity is for a cell that keeps its shape, so it leaves out any part from a piezoelectric strain.", "The values leave out spin–orbit coupling.", "The remaining notes are on the crystal's structure and ground state.", "In our tests on thirteen oxides of pentavalent V, the gap in r²SCAN was from 13% narrower than the measured one to 30% wider, and more often wider."], "caution": "The crystal's structure or ground state is in some doubt; see the notes after the results.", "values": {"static_permittivity": 14.4, "electronic_permittivity": 4.51, "ionic_permittivity": 9.89, "refractive_index": 2.12, "principal_refractive_indices": [1.914, 2.221, 2.221], "birefringence": 0.308, "reflectance_below_the_gap": 0.129, "electronic_polarisability_Å3_per_formula_unit": 32.6, "static_permittivity_tensor": [[17.2, 0, 0], [0, 17.2, 0], [0, 0, 8.8]], "electronic_permittivity_tensor": [[4.93, 0, 0], [0, 4.93, 0], [0, 0, 3.66]], "born_charges_e": [{"site": "Tl", "mean": 1.68, "tensor": [[1.84, -0.09, 0], [0.09, 1.84, 0], [0, 0, 1.38]]}, {"site": "V", "mean": 5.3, "tensor": [[4.61, 0.17, -0.17], [-0.04, 7.58, 1.33], [-0.19, 0.12, 3.71]]}, {"site": "Se1", "mean": 3.71, "tensor": [[4.11, -0.19, 0], [0.19, 4.11, 0], [0, 0, 2.91]]}, {"site": "Se2", "mean": 2.95, "tensor": [[3.62, 0.09, 0], [-0.09, 3.62, 0], [0, 0, 1.61]]}, {"site": "O1", "mean": -2.08, "tensor": [[-1.64, 1.57, -0.13], [1.6, -3.93, 0.23], [-0.17, 0.09, -0.67]]}, {"site": "O2", "mean": -1.99, "tensor": [[-2.43, 0.58, -1.87], [0.62, -1.21, 0.73], [-0.59, 0.05, -2.34]]}, {"site": "O3", "mean": -2.16, "tensor": [[-1.91, -1.53, -0.43], [-1.42, -3.71, -0.27], [-0.42, -0.3, -0.85]]}, {"site": "O4", "mean": -1.85, "tensor": [[-2.12, 0.84, -1.37], [0.75, -1.63, 0.94], [-0.11, 0.24, -1.81]]}], "infrared_active_frequencies_cm-1": [32, 40, 121, 141, 148, 192, 214, 214, 217, 235, 239, 266, 279, 289, 296, 307, 332, 345, 387, 421, 432, 433, 455, 480, 492, 520, 645, 709, 742, 811, 820, 834, 911, 969], "permittivity_that_each_adds": [0.94, 2.18, 0.41, 0.01, 0.59, 0.08, 0.0, 1.05, 0.03, 0.39, 0.01, 0.94, 0.03, 0.04, 0.09, 0.0, 0.04, 0.01, 0.24, 0.03, 0.39, 0.07, 0.01, 0.08, 0.21, 0.0, 0.89, 0.1, 0.9, 0.09, 0.04, 0.0, 0.0, 0.0], "other_optical_frequencies_cm-1": [29, 29, 51, 70, 119, 141, 161, 191, 195, 212, 214, 233, 235, 268, 287, 290, 298, 308, 331, 332, 396, 424, 436, 453, 463, 490, 520, 524, 653, 702, 743, 822, 832, 858, 913, 967], "highest_polar_longitudinal_frequency_cm-1": 970}, "structure": {"cell": {"a": 7.096, "c": 11.607}, "sites": [["Tl", "2b", "1/3", "2/3", -0.0379], ["V", "6c", 0.1233, 0.334, 0.3203], ["Se", "2a", 0, 0, 0.1013], ["Se", "2b", "1/3", "2/3", 0.5438], ["O", "6c", 0.0801, 0.5383, 0.2956], ["O", "6c", 0.1174, 0.8662, 0.1653], ["O", "6c", 0.1224, 0.8699, 0.8529], ["O", "6c", 0.1983, 0.7825, 0.4813]], "relaxed_in": "r²SCAN", "starting_structure": "a measured one from the Crystallography Open Database"}, "ground_state": {"method": "r²SCAN", "program": "dft", "energy_above_hull_meV_per_atom": 0, "magnetic_order": "none"}, "notes_on_the_results": {"notes": ["Of the 9.89 that the ions add to the mean permittivity, 2.18 comes from the vibration at 40 cm⁻¹ (kinetic energy 71% Tl and 12% O), 1.05 from that at 214 cm⁻¹ (88% O) and 0.94 from that at 32 cm⁻¹ (71% Tl and 11% O). The polar vibrations' mean frequency, weighted by what each adds and taken over inverse squares, is 64 cm⁻¹.", "The lowest optical vibration's kinetic energy is 94% Tl, and the highest one's 85% O and 14% V.", "The remaining notes are on the crystal's structure and ground state.", "The crystal's relaxation moved far from the starting structure."]}, "run_times": {"this_property": ["r²SCAN DFPT Γ-point phonons, permittivity and Born charges with their ground state (36 atoms, 48 k-points, further k-points of its own for the field's response): 2.6 min on 16 vCPUs (AMD EPYC)."]}}